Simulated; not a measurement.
{"formula": "Ca2FeAl2Si3O12(OH)", "space_group": "P2_1/m", "property": "band gap", "method": {"name": "HSE06, without phonons or spin–orbit coupling", "program": "dft", "known_error": "In our tests on 44 magnetic insulators of 3d metals, HSE06 missed the measured gap, mostly an edge of absorption, by 0.7 eV on average, and was usually too wide."}, "notes": ["Whether the gap is direct is judged in the zone of the magnetic cell, which is twice as large as the crystal's primitive cell and folds its bands.", "Excitations within a partly filled d shell can absorb light far below this gap.", "The remaining notes are on the crystal's structure and ground state.", "r²SCAN+U can choose the wrong magnetic order, or give one to a crystal that really has none."], "values": {"band_gap_eV": 3.75, "gap_type": "direct", "least_direct_gap_eV": 3.75, "sizes_of_the_largest_moments_within_atomic_spheres_μB": {"Fe": 3.98, "O": 0.11}}, "structure": {"cell": {"a": 8.909, "b": 5.651, "c": 10.154, "beta": 115.4}, "sites": [["Ca", "2e", 0.2467, 0.25, 0.3506], ["Ca", "2e", 0.3945, 0.25, 0.0743], ["Fe", "2e", 0.2951, 0.25, 0.7247], ["Al", "2a", 0, 0, 0], ["Al", "2c", 0, 0, 0.5], ["H", "2e", 0.0562, 0.25, 0.8269], ["Si", "2e", 0.6605, 0.25, 0.4521], ["Si", "2e", 0.6862, 0.25, 0.7742], ["Si", "2e", 0.8158, 0.25, 0.1806], ["O", "2e", 0.0515, 0.25, 0.6285], ["O", "2e", 0.0858, 0.25, 0.9311], ["O", "2e", 0.486, 0.25, 0.3164], ["O", "2e", 0.5309, 0.25, 0.8137], ["O", "2e", 0.6211, 0.25, 0.5964], ["O", "2e", 0.9302, 0.25, 0.09], ["O", "2e", 0.9574, 0.25, 0.3537], ["O", "4f", 0.2019, 0.5143, 0.1636], ["O", "4f", 0.2329, 0.507, 0.5392], ["O", "4f", 0.3051, 0.5191, 0.8573]], "relaxed_in": "r²SCAN+U (U = 2.5 eV on Fe)", "starting_structure": "a calculated one from the Materials Project"}, "ground_state": {"method": "r²SCAN+U", "program": "dft", "energy_above_hull_meV_per_atom": 0, "band_gap_eV": 2.63, "magnetic_order": "antiferromagnetic"}, "run_times": {"this_property": ["HSE06 single point with band energies (88 atoms, 6 k-points, bands at 6 k-points, spin-polarised): 2.5 min on 32 vCPUs (AMD EPYC)."]}}